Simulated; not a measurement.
{"material": "P-3m1 Ta₂C(0001) on R-3m PtTe(0001)", "family": "joints between two conductors", "design": {"substrate": "PtTe", "film": "Ta2C", "fit": 1}, "method": "One abrupt interface between two stoichiometric slabs in vacuum, at 0 K, with the film strained to the substrate. Indices are on the axes of each space group's standard setting. Each crystal was relaxed beforehand in r²SCAN+rVV10 in VASP. The learned potential PET-MAD ranked its faces and endings, and with D3 chose the arrangement, and but for magnetic metals and some other magnets set the film's thinning and inner displacements and each slab's far face, which DFT holds as they are. r²SCAN+rVV10 in our DFT code (PAW, 480 eV, dipole correction) relaxed up to 6 Å on each side of the interface, and the same atoms of each slab alone, for up to three pairs of endings. The values are those of the pair with the highest work of separation less the cost of its two cuts, which is the potential's less what the bare slabs gain in DFT.", "check_against_measurements": {"summary": "The works were compared with published values for 30 pairs. The 6 pairs of solid elements, whose values rest on estimated surface energies, were 0.27 J/m² off (root mean square), but the 24 of a metal on a carbide, nitride or boride, mostly measured as liquid drops and then raised by 28% (the median by which the solid metals' calculated surface energies exceed their liquids' measured surface tensions), were 1.3 J/m² too high on average, and their differences hardly beat predicting none (1.15 against 1.26 J/m²). The work functions of 41 faces, nearly all of elements, were 0.31 eV off, and 0.11 eV too low on average. Works between other compounds, and the distance, are unchecked. About a fifth of the library was added after this comparison: most of its magnets, ordered alloys and semimetals, every crystal of over 24 atoms, and those with Pr, Nd or a noble gas.", "properties": {"work of separation": {"bar": "missed, with an error in a change of 1.18 J/m², against a bar of 0.45 and 1.44 for predicting no change", "least_change_taken_as_resolved": "1.45 J/m²"}, "contact potential": {"bar": "missed, with an error in a change of 0.41 eV, against a bar of 0.30 and 0.82 for predicting no change", "least_change_taken_as_resolved": "0.45 eV"}}}, "warnings": ["Nothing tests how far the two crystals would react in time, or whether this interface could be grown. Other faces, endings or oxygen contents can give very different values."], "substrate": {"formula": "PtTe", "space_group": "R-3m", "lattice_lengths_A": [3.96, 3.96, 20.328], "face": "(0001)", "cells_in_the_ending": 1, "outer_planes_before_relaxing": "Te, Pt at 1.2 Å, Pt at 2.7 Å", "on_the_relaxed_bare_face": "each element's outermost atom lies at a depth of 0.0 Å for Te and 1.2 Å for Pt", "bare_work_function_eV": 4.78}, "film": {"formula": "Ta2C", "space_group": "P-3m1", "lattice_lengths_A": [3.103, 3.103, 4.935], "face": "(0001)", "cells_in_the_ending": 1, "outer_planes_before_relaxing": "Ta, C at 1.3 Å, Ta at 2.5 Å", "on_the_relaxed_bare_face": "each element's outermost atom lies at a depth of 0.0 Å for Ta and 1.3 Å for C", "note": "The lattice lengths are the unstrained crystal's, and the bare levels the strained film's.", "bare_work_function_eV": 5.09}, "fit": "7 cells of Ta₂C(0001) on 4 of PtTe(0001), with [41-50] along [1-210], in 54.3 Å² and 95 atoms; the film is strained by −3.5% and −3.5% in the plane and +2.6% along its normal", "values": {"work_of_separation_J_per_m2": 2.35, "shortest_distance_across_A": 2.68, "contact_potential_eV": 0.31}, "standard_errors": {}, "definitions": {"work_of_separation_J_per_m2": "The energy to part the interface into two relaxed slabs, with the film still strained.", "shortest_distance_across_A": "The shortest distance between an atom of the substrate and one of the film.", "contact_potential_eV": "The film's work function less the substrate's, on the bare faces that join."}, "search": ["the learned potential PET-MAD, with D3's dispersion, relaxed 32 placings, and has a work of separation of 2.72 J/m² for this one", "PtTe ends, before relaxing and in one cell of its face, in Te, Pt at 1.2 Å, Pt at 2.7 Å", "Ta₂C ends, before relaxing and in one cell of its face, in Ta, C at 1.3 Å, Ta at 2.5 Å"], "other_endings": [], "bonding": "shortest distance across 2.68 Å (Ta–Te, the film's atom first); contacts within 1.17 times their covalent radii and 0.7 Å of both atoms' shortest: Ta–Te 18.4 per nm² at 2.68–3.51 Å", "structure": {"cell_A": [[7.92, 0.0, 0.0], [-3.96, 6.859, 0.0], [0.0, 0.0, 40.32]], "symbols": "Te Pt Pt Te Te Pt Pt Te Te Pt Pt Te Te Pt Pt Te Te Pt Pt Te Te Pt Pt Te Te Pt Pt Te Te Pt Pt Te Ta C Ta Ta C Ta Ta C Ta Ta C Ta Ta C Ta Ta C Ta Ta C Ta Ta C Ta Ta C Ta Ta C Ta Ta C Ta Ta C Ta Ta C Ta Ta C Ta Ta C Ta Ta C Ta Ta C Ta Ta C Ta Ta C Ta Ta C Ta Ta C Ta", "substrate_atoms": 32, "positions_from_the_learned_potential_A": [[1.97, 3.43, 7.19], [-0.01, 2.28, 8.43], [1.98, 1.14, 9.92], [7.92, 0.0, 11.17], [0.02, 2.25, 13.91], [2.02, 1.14, 15.16], [1.98, 3.43, 16.62], [-0.06, 2.39, 18.03], [-0.01, 6.86, 7.19], [-1.99, 5.71, 8.43], [-0.0, 4.57, 9.92], [5.94, 3.43, 11.17], [-1.98, 5.72, 13.88], [-0.03, 4.54, 15.16], [0.03, 6.83, 16.6], [-1.98, 5.72, 17.8], [5.93, 3.43, 7.19], [3.95, 2.28, 8.43], [5.94, 1.14, 9.92], [3.96, 0.0, 11.17], [3.97, 2.33, 13.91], [5.93, 1.15, 15.15], [5.89, 3.42, 16.6], [3.89, 2.19, 18.03], [3.95, 6.86, 7.19], [1.97, 5.71, 8.43], [3.96, 4.57, 9.92], [1.98, 3.43, 11.17], [1.93, 5.71, 13.91], [3.94, 4.61, 15.16], [0.01, 0.05, 16.59], [2.1, 5.72, 18.03], [3.07, 0.16, 33.13], [4.2, 1.47, 31.82], [0.81, 6.69, 30.52], [3.07, 0.16, 28.06], [4.2, 1.46, 26.77], [0.81, 6.69, 25.47], [3.06, 0.17, 23.02], [4.2, 1.48, 21.7], [0.79, 6.69, 20.41], [4.2, 6.04, 33.13], [1.37, 0.49, 31.82], [-2.02, 5.71, 30.52], [4.2, 6.04, 28.06], [1.37, 0.48, 26.77], [-2.02, 5.71, 25.47], [4.19, 6.03, 23.02], [1.35, 0.49, 21.73], [-2.02, 5.71, 20.48], [-1.46, 4.08, 33.13], [-0.33, 5.39, 31.82], [0.24, 3.75, 30.52], [-1.45, 4.08, 28.06], [-0.32, 5.38, 26.77], [0.24, 3.75, 25.47], [-1.45, 4.07, 23.02], [-0.32, 5.4, 21.73], [0.24, 3.75, 20.45], [1.37, 5.06, 33.13], [2.5, 6.37, 31.82], [3.07, 4.73, 30.52], [1.37, 5.06, 28.06], [2.51, 6.36, 26.77], [3.07, 4.73, 25.47], [1.37, 5.06, 23.03], [2.49, 6.36, 21.7], [3.07, 4.73, 20.45], [3.63, 3.1, 33.13], [4.77, 4.41, 31.82], [5.33, 2.77, 30.52], [3.64, 3.1, 28.06], [4.77, 4.4, 26.77], [5.33, 2.77, 25.47], [3.63, 3.09, 23.02], [4.77, 4.39, 21.73], [5.34, 2.79, 20.42], [5.9, 1.14, 33.13], [-0.89, 2.45, 31.82], [-0.33, 0.81, 30.52], [5.9, 1.14, 28.06], [-0.89, 2.44, 26.77], [-0.32, 0.81, 25.47], [5.9, 1.13, 23.0], [-0.88, 2.43, 21.7], [-0.32, 0.8, 20.41], [0.81, 2.12, 33.13], [1.94, 3.43, 31.82], [2.5, 1.79, 30.52], [0.81, 2.12, 28.06], [1.94, 3.42, 26.77], [2.51, 1.79, 25.47], [0.8, 2.11, 23.03], [1.94, 3.42, 21.73], [2.5, 1.8, 20.44]], "relaxed_positions_A": [[1.97, 3.43, 7.19], [-0.01, 2.28, 8.43], [1.98, 1.14, 9.92], [7.92, 0.0, 11.17], [0.09, 2.19, 13.94], [2.09, 1.12, 15.18], [2.03, 3.41, 16.6], [-0.02, 2.38, 18.02], [-0.01, 6.86, 7.19], [-1.99, 5.71, 8.43], [-0.0, 4.57, 9.92], [5.94, 3.43, 11.17], [-1.93, 5.7, 13.92], [0.02, 4.5, 15.16], [0.08, 6.76, 16.64], [-1.95, 5.66, 17.81], [5.93, 3.43, 7.19], [3.95, 2.28, 8.43], [5.94, 1.14, 9.92], [3.96, 0.0, 11.17], [4.03, 2.33, 13.91], [5.96, 1.11, 15.14], [5.93, 3.36, 16.62], [3.91, 2.12, 18.02], [3.95, 6.86, 7.19], [1.97, 5.71, 8.43], [3.96, 4.57, 9.92], [1.98, 3.43, 11.17], [1.95, 5.66, 13.93], [3.98, 4.59, 15.16], [0.06, 0.04, 16.62], [2.16, 5.7, 18.02], [3.06, 0.17, 33.11], [4.19, 1.48, 31.81], [0.8, 6.7, 30.5], [3.06, 0.17, 28.05], [4.19, 1.48, 26.75], [0.8, 6.7, 25.46], [3.06, 0.18, 22.99], [4.2, 1.49, 21.68], [0.78, 6.71, 20.35], [4.19, 6.05, 33.11], [1.36, 0.5, 31.81], [-2.03, 5.72, 30.5], [4.2, 6.05, 28.05], [1.37, 0.5, 26.75], [-2.03, 5.72, 25.46], [4.19, 6.04, 23.0], [1.35, 0.5, 21.72], [-2.03, 5.72, 20.49], [-1.46, 4.09, 33.11], [-0.33, 5.4, 31.81], [0.23, 3.76, 30.5], [-1.46, 4.09, 28.05], [-0.33, 5.39, 26.75], [0.23, 3.76, 25.46], [-1.46, 4.08, 22.99], [-0.32, 5.41, 21.72], [0.26, 3.77, 20.47], [1.36, 5.07, 33.11], [2.5, 6.38, 31.81], [3.06, 4.74, 30.5], [1.37, 5.07, 28.05], [2.5, 6.37, 26.75], [3.06, 4.74, 25.46], [1.37, 5.08, 23.0], [2.48, 6.37, 21.68], [3.06, 4.72, 20.47], [3.63, 3.11, 33.11], [4.76, 4.42, 31.81], [5.32, 2.78, 30.5], [3.63, 3.11, 28.05], [4.76, 4.41, 26.75], [5.33, 2.78, 25.46], [3.63, 3.1, 23.0], [4.77, 4.4, 21.73], [5.35, 2.81, 20.39], [5.89, 1.15, 33.11], [-0.9, 2.46, 31.81], [-0.33, 0.82, 30.5], [5.89, 1.15, 28.05], [-0.9, 2.46, 26.75], [-0.33, 0.82, 25.46], [5.89, 1.15, 22.95], [-0.89, 2.44, 21.69], [-0.31, 0.81, 20.39], [0.8, 2.13, 33.11], [1.93, 3.44, 31.81], [2.5, 1.8, 30.5], [0.8, 2.13, 28.05], [1.93, 3.43, 26.75], [2.5, 1.8, 25.46], [0.79, 2.13, 23.0], [1.93, 3.44, 21.74], [2.49, 1.82, 20.46]], "largest_force_eV_per_A": 0.062}, "run_times": ["structure search with the learned potential PET-MAD and D3 (95 atoms): 114 s on 16 vCPUs (AMD EPYC).", "r²SCAN+rVV10 relaxation of a slab in our DFT code, 3 runs (32 to 95 atoms): 42 to 98 s each on 16 vCPUs (AMD EPYC, Intel Xeon).", "r²SCAN+rVV10 single point of a slab in our DFT code, 3 runs (32 to 95 atoms): 40 to 332 s each on 16 vCPUs (AMD EPYC)."]}